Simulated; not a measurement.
{"material": "amorphous Sr₀.₆Ta₀.₄O₁.₆ on monolayer MoS₂", "family": "amorphous insulators on monolayer channels", "design": {"channel": "MoS2", "host": "Sr", "guest": "Ta", "share": 0.4, "nitrogen": 0}, "what": "one periodic stack of amorphous Sr₀.₆Ta₀.₄O₁.₆ and monolayer MoS₂, with two interfaces", "formula": "Mo12Sr24Ta16H8O68S24", "method": "A stack is periodic, with one perfect trigonal prismatic sheet of 12 formula units between the two faces of a film of the insulator. The film was melted and quenched alone by the learned potential PET-MAD, with every mass set to 25 u, and four hydrogens on each face, which extra anions balance (two H₂O in an oxide). Restraints kept it within 21 Å, the anions apart, and each hydrogen on an anion near its face. That potential, with D3's dispersion, laid the sheet on the film and set the stack's height. Then r²SCAN+rVV10 relaxed its atoms for up to about eight steps at Γ, and r²SCAN at one other k-point lined up the sheet and the film's middle by the potentials at their atoms. The insulator's edges are medians over 6 cells of the glass alone, which PET-MAD quenched and r²SCAN relaxed. They are from PBE0 with 1/ε∞ of exact exchange, in one snapshot of PET-MAD's zero-point and 300 K vibrations. The sheet is cut from the 2H crystal, as r²SCAN+rVV10 relaxes that. Its edges are the free sheet's in HSE06, each moved as spin–orbit coupling moves r²SCAN's. The code is our DFT code, but for the crystal, the spin–orbit shifts and the glass's ε∞, which are VASP's.", "check_against_measurements": {"summary": "This method failed its check, against 20 barriers for holes by photoemission on MoS₂ and WS₂ of one or more layers. A change of insulator was 1.31 eV off (root mean square), where 0.5 was allowed and predicting no change gives 1.28. The values were 1.0 eV off, and the worst, one each of TiO₂ and ZnO, 2.5 eV. Three changes of channel on silica were 0.95 eV off, against 0.57. Six conduction edges by internal photoemission were from 0.4 eV too low to 1.4 eV too high. These figures are from before hydrogen was tethered to the anions in the melt. The channel's gap, which the barrier for electrons subtracts, is unchecked, as are the density, the permittivity and the bonds.", "properties": {}}, "caveats": ["The barriers rest on the dipoles of the film's faces, which the potential and the assumed amount of hydrogen set, and the standard errors leave that out. The potential feels no long-range field, and nothing keeps a film unpolarised. So a stack's barriers are for the film's middle, between faces whose own can differ by 2 eV. An insulator that is grown on a sheet may meet it quite differently, and its screening of the sheet's gap isn't included.", "A stack has a gap if r²SCAN gives it over 0.3 eV at its one k-point. The others are averaged in, and the mean is unsound if they are the majority.", "By our own rule, a cell is partly crystallised if its cations' strongest Bragg peak is over half a perfect crystal's. Glassy ones have 0.15 to 0.4 of it, and some lie between.", "The hybrid's gaps of these glasses can miss those of real films by about 2 eV either way. Silica's is 9.9 eV against a measured 8.9 (Afanas'ev and Stesmans, 2000).", "The quick quench leaves defects in some films, such as molecules of water, or silicon with under four anions."], "this_stack": {"electron_barrier_ev": 3.72, "hole_barrier_ev": 0.357, "r2scan_gap_at_one_k_point_ev": 0.852}, "mean_of_all_stacks": {"electron_barrier_ev": 3.399, "hole_barrier_ev": 0.674, "percent_with_a_gap": 100.0}, "partly_crystallised": false, "strongest_bragg_peak_of_the_cations": 0.304, "closest_pair_across_without_hydrogen": {"atoms": "S–O", "angstrom": 3.07}, "hydrogens_on_no_anion": 0, "oxygens_with_two_or_more_hydrogens": 0, "quench_ps": 15.9, "structure_from_learned_potential": {"lattice_angstrom": [[11.0, 0.0, 0.0], [-5.5, 9.526, 0.0], [0.0, 0.0, 27.021]], "sites_fractional": [["Mo", 0.1717, 0.6599, 0.0607], ["S", 0.8398, 0.3267, 0.0031], ["S", 0.838, 0.3265, 0.1181], ["Mo", 0.3398, 0.9927, 0.0608], ["S", 0.0053, 0.6597, 0.0032], ["S", 0.005, 0.6592, 0.1182], ["Mo", 0.1714, 0.1599, 0.0612], ["S", 0.8391, 0.8266, 0.0032], ["S", 0.8384, 0.8261, 0.1175], ["Mo", 0.3392, 0.4932, 0.0606], ["S", 0.0054, 0.1592, 0.0037], ["S", 0.0046, 0.1593, 0.1186], ["Mo", 0.5057, 0.8263, 0.0599], ["S", 0.1724, 0.4938, 0.0039], ["S", 0.1733, 0.4939, 0.1185], ["Mo", 0.5059, 0.3263, 0.0603], ["S", 0.1723, 0.9933, 0.0046], ["S", 0.1721, 0.9924, 0.1184], ["Mo", 0.6712, 0.6585, 0.0603], ["S", 0.3378, 0.3256, 0.0031], ["S", 0.3394, 0.3274, 0.1179], ["Mo", 0.8383, 0.9935, 0.0607], ["S", 0.5049, 0.6589, 0.0027], ["S", 0.5045, 0.6597, 0.1177], ["Mo", 0.6725, 0.16, 0.0603], ["S", 0.3382, 0.8261, 0.0028], ["S", 0.3399, 0.8256, 0.1174], ["Mo", 0.8386, 0.4929, 0.0605], ["S", 0.5055, 0.1592, 0.003], ["S", 0.5069, 0.16, 0.1178], ["Mo", 0.0052, 0.8251, 0.0609], ["S", 0.6723, 0.4929, 0.0028], ["S", 0.672, 0.4931, 0.1179], ["Mo", 0.0052, 0.326, 0.0612], ["S", 0.6728, 0.9938, 0.0027], ["S", 0.6712, 0.9934, 0.1178], ["O", 0.9249, 0.2526, 0.3863], ["Sr", 0.9258, 0.1559, 0.5496], ["O", 0.9601, 0.3197, 0.2895], ["Ta", 0.3145, 0.3043, 0.548], ["O", 0.612, 0.9378, 0.3979], ["O", 0.1068, 0.3265, 0.897], ["O", 0.6623, 0.4119, 0.6077], ["O", 0.8215, 0.7605, 0.842], ["O", 0.8001, 0.1889, 0.7903], ["Ta", 0.9574, 0.7896, 0.5709], ["O", 0.1723, 0.3462, 0.7876], ["O", 0.4615, 0.2777, 0.3923], ["O", 0.6885, 0.2005, 0.4192], ["O", 0.4442, 0.8242, 0.4836], ["Ta", 0.6521, 0.0278, 0.7624], ["O", 0.0229, 0.033, 0.6747], ["O", 0.1077, 0.1111, 0.38], ["O", 0.4273, 0.4915, 0.5549], ["Ta", 0.5921, 0.9967, 0.4622], ["O", 0.0691, 0.7923, 0.3966], ["Sr", 0.2565, 0.3355, 0.4205], ["O", 0.1952, 0.2593, 0.6101], ["Sr", 0.2963, 0.6421, 0.2474], ["Sr", 0.2608, 0.023, 0.3757], ["Sr", 0.7773, 0.8865, 0.6511], ["O", 0.7443, 0.9872, 0.4897], ["Sr", 0.635, 0.6961, 0.7803], ["O", 0.8955, 0.4714, 0.364], ["Ta", 0.185, 0.0854, 0.6391], ["Ta", 0.6911, 0.7994, 0.2875], ["O", 0.1563, 0.5963, 0.8031], ["Sr", 0.3383, 0.4945, 0.6561], ["Sr", 0.9914, 0.6888, 0.3147], ["O", 0.9733, 0.571, 0.4664], ["Sr", 0.6231, 0.3325, 0.7609], ["O", 0.4041, 0.2607, 0.4917], ["O", 0.0755, 0.8812, 0.4981], ["O", 0.8108, 0.1369, 0.645], ["O", 0.5067, 0.7277, 0.3052], ["O", 0.5937, 0.642, 0.6442], ["Sr", 0.1466, 0.5262, 0.5214], ["O", 0.3129, 0.856, 0.2253], ["Ta", 0.2879, 0.5399, 0.7894], ["O", 0.3993, 0.6178, 0.7344], ["O", 0.5616, 0.092, 0.7207], ["O", 0.7512, 0.6017, 0.7259], ["O", 0.3948, 0.9213, 0.6065], ["O", 0.1192, 0.4813, 0.4166], ["Sr", 0.9952, 0.1522, 0.7428], ["Sr", 0.5298, 0.173, 0.639], ["O", 0.587, 0.1457, 0.5084], ["O", 0.5106, 0.381, 0.69], ["O", 0.1744, 0.625, 0.3216], ["Ta", 0.9136, 0.3301, 0.6543], ["O", 0.8624, 0.6971, 0.6277], ["O", 0.0162, 0.5293, 0.2341], ["O", 0.9185, 0.9365, 0.5732], ["O", 0.8207, 0.476, 0.8178], ["O", 0.3519, 0.171, 0.2199], ["O", 0.9619, 0.3892, 0.5891], ["Sr", 0.2576, 0.2622, 0.8545], ["Ta", 0.0064, 0.8909, 0.8362], ["Sr", 0.7946, 0.4323, 0.5393], ["O", 0.7091, 0.4171, 0.4507], ["O", 0.5085, 0.9086, 0.8017], ["O", 0.3041, 0.0986, 0.6875], ["O", 0.0773, 0.8379, 0.7847], ["Ta", 0.3226, 0.0076, 0.2557], ["O", 0.737, 0.9296, 0.7368], ["Sr", 0.9678, 0.378, 0.8432], ["O", 0.8267, 0.6687, 0.5223], ["O", 0.8094, 0.3961, 0.6886], ["O", 0.4079, 0.1702, 0.8119], ["Ta", 0.8817, 0.3755, 0.4293], ["O", 0.4718, 0.5713, 0.4264], ["Sr", 0.7079, 0.1416, 0.3343], ["O", 0.0303, 0.0622, 0.8193], ["Ta", 0.6692, 0.53, 0.6608], ["O", 0.1425, 0.9123, 0.6081], ["O", 0.4517, 0.0589, 0.3053], ["O", 0.9117, 0.3171, 0.4906], ["Sr", 0.873, 0.998, 0.4104], ["O", 0.134, 0.944, 0.8915], ["O", 0.0843, 0.6958, 0.566], ["Sr", 0.6357, 0.5333, 0.3833], ["O", 0.2169, 0.3958, 0.3328], ["O", 0.8084, 0.9777, 0.3126], ["Sr", 0.0708, 0.1553, 0.2998], ["O", 0.8066, 0.7454, 0.4295], ["Ta", 0.9625, 0.7355, 0.4544], ["O", 0.7562, 0.6837, 0.3086], ["O", 0.6873, 0.8086, 0.2178], ["O", 0.3435, 0.1626, 0.5829], ["O", 0.1846, 0.7491, 0.6875], ["O", 0.4216, 0.034, 0.4368], ["Sr", 0.3826, 0.7075, 0.3916], ["O", 0.2655, 0.6232, 0.6045], ["Sr", 0.9792, 0.6131, 0.7418], ["O", 0.0691, 0.3751, 0.6921], ["Ta", 0.0713, 0.4342, 0.345], ["Sr", 0.3139, 0.9403, 0.7532], ["O", 0.1551, 0.9522, 0.2885], ["Sr", 0.6051, 0.6911, 0.4985], ["Sr", 0.3237, 0.9788, 0.526], ["Ta", 0.5347, 0.2379, 0.4489], ["O", 0.4188, 0.5477, 0.8342], ["Ta", 0.2259, 0.7624, 0.6206], ["O", 0.165, 0.287, 0.5096], ["H", 0.3921, 0.214, 0.1886], ["H", 0.9713, 0.5066, 0.2021], ["H", 0.7431, 0.8126, 0.1895], ["H", 0.9823, 0.4349, 0.2529], ["H", 0.8175, 0.5539, 0.8331], ["H", 0.1202, 0.3527, 0.9313], ["H", 0.4333, 0.1278, 0.8382], ["H", 0.1255, 0.9295, 0.9267]]}, "structure_after_r2scan": {"lattice_angstrom": [[11.0, 0.0, 0.0], [-5.5, 9.526, 0.0], [0.0, 0.0, 27.021]], "sites_fractional": [["Mo", 0.2355, 0.675, 0.057], ["S", 0.9025, 0.3406, 0.9986], ["S", 0.9016, 0.3406, 0.1141], ["Mo", 0.4021, 0.0071, 0.0573], ["S", 0.0691, 0.6744, 0.9987], ["S", 0.0682, 0.6745, 0.1145], ["Mo", 0.2344, 0.1737, 0.0569], ["S", 0.9018, 0.8409, 0.9987], ["S", 0.9009, 0.8402, 0.1143], ["Mo", 0.4022, 0.5078, 0.0562], ["S", 0.0685, 0.1741, 0.9987], ["S", 0.0681, 0.1737, 0.1148], ["Mo", 0.5685, 0.8405, 0.0561], ["S", 0.2353, 0.5085, 0.9996], ["S", 0.2358, 0.5079, 0.1147], ["Mo", 0.5686, 0.3407, 0.0564], ["S", 0.2363, 0.0077, 0.9997], ["S", 0.2339, 0.0062, 0.1147], ["Mo", 0.7345, 0.6736, 0.0563], ["S", 0.4008, 0.3398, 0.9984], ["S", 0.4023, 0.3418, 0.1139], ["Mo", 0.902, 0.0077, 0.0566], ["S", 0.5685, 0.674, 0.9981], ["S", 0.5675, 0.6734, 0.1138], ["Mo", 0.7353, 0.1741, 0.0564], ["S", 0.4014, 0.8411, 0.9988], ["S", 0.4033, 0.8404, 0.1144], ["Mo", 0.902, 0.5075, 0.0564], ["S", 0.5678, 0.1732, 0.9989], ["S", 0.5694, 0.1746, 0.1146], ["Mo", 0.0682, 0.8405, 0.0567], ["S", 0.7352, 0.5072, 0.9985], ["S", 0.7354, 0.5075, 0.1142], ["Mo", 0.0684, 0.3402, 0.0567], ["S", 0.7357, 0.0077, 0.9984], ["S", 0.7346, 0.0074, 0.1141], ["O", 0.9131, 0.2623, 0.3916], ["Sr", 0.9027, 0.1532, 0.5511], ["O", 0.9396, 0.3199, 0.295], ["Ta", 0.2865, 0.294, 0.5493], ["O", 0.6022, 0.9402, 0.3993], ["O", 0.094, 0.3409, 0.9013], ["O", 0.6325, 0.4014, 0.6096], ["O", 0.7931, 0.7549, 0.8422], ["O", 0.7712, 0.1768, 0.792], ["Ta", 0.9357, 0.7864, 0.5716], ["O", 0.1422, 0.3435, 0.7895], ["O", 0.4387, 0.272, 0.3918], ["O", 0.6595, 0.1947, 0.4185], ["O", 0.4281, 0.8197, 0.4841], ["Ta", 0.6229, 0.0171, 0.7636], ["O", 0.9976, 0.0227, 0.6778], ["O", 0.0915, 0.1094, 0.3787], ["O", 0.4035, 0.4809, 0.5554], ["Ta", 0.574, 0.9938, 0.4641], ["O", 0.0448, 0.7916, 0.3964], ["Sr", 0.2466, 0.3305, 0.4226], ["O", 0.1683, 0.2507, 0.6111], ["Sr", 0.2635, 0.6244, 0.2536], ["Sr", 0.24, 0.0141, 0.3721], ["Sr", 0.7529, 0.8807, 0.652], ["O", 0.7263, 0.9857, 0.4915], ["Sr", 0.607, 0.6849, 0.7799], ["O", 0.8889, 0.4758, 0.3689], ["Ta", 0.1576, 0.0768, 0.6404], ["Ta", 0.6836, 0.8011, 0.2867], ["O", 0.1278, 0.5922, 0.8072], ["Sr", 0.3108, 0.4852, 0.6585], ["Sr", 0.9755, 0.6802, 0.3112], ["O", 0.9463, 0.5656, 0.4656], ["Sr", 0.5984, 0.3234, 0.7608], ["O", 0.3721, 0.2472, 0.4918], ["O", 0.0527, 0.8798, 0.4991], ["O", 0.783, 0.1283, 0.6466], ["O", 0.4982, 0.7283, 0.302], ["O", 0.5671, 0.6361, 0.6456], ["Sr", 0.1266, 0.5213, 0.5208], ["O", 0.3128, 0.848, 0.222], ["Ta", 0.2597, 0.5371, 0.7923], ["O", 0.3695, 0.6118, 0.7369], ["O", 0.5345, 0.0836, 0.7218], ["O", 0.7275, 0.5966, 0.7263], ["O", 0.368, 0.9099, 0.6071], ["O", 0.143, 0.4967, 0.4213], ["Sr", 0.9678, 0.1424, 0.7455], ["Sr", 0.5023, 0.1613, 0.6389], ["O", 0.5631, 0.1372, 0.5086], ["O", 0.4844, 0.3773, 0.6923], ["O", 0.1644, 0.6324, 0.3299], ["Ta", 0.888, 0.3215, 0.656], ["O", 0.8349, 0.687, 0.6269], ["O", 0.0129, 0.5425, 0.2368], ["O", 0.9007, 0.9361, 0.5758], ["O", 0.7931, 0.4655, 0.8196], ["O", 0.3555, 0.1615, 0.2146], ["O", 0.9357, 0.3821, 0.5911], ["Sr", 0.2374, 0.2652, 0.8544], ["Ta", 0.9779, 0.886, 0.8391], ["Sr", 0.7737, 0.4343, 0.5427], ["O", 0.6786, 0.4068, 0.4535], ["O", 0.4792, 0.9029, 0.8039], ["O", 0.2802, 0.0935, 0.6881], ["O", 0.0514, 0.8376, 0.7874], ["Ta", 0.3177, 0.997, 0.2529], ["O", 0.7082, 0.9186, 0.7384], ["Sr", 0.9393, 0.3665, 0.8436], ["O", 0.8052, 0.6662, 0.5225], ["O", 0.787, 0.3895, 0.6912], ["O", 0.3821, 0.1668, 0.8139], ["Ta", 0.8406, 0.3681, 0.4323], ["O", 0.46, 0.5675, 0.4276], ["Sr", 0.6911, 0.1355, 0.335], ["O", 0.0065, 0.0616, 0.8258], ["Ta", 0.6428, 0.5241, 0.6617], ["O", 0.1168, 0.9022, 0.6108], ["O", 0.4415, 0.0491, 0.3041], ["O", 0.8884, 0.3171, 0.4912], ["Sr", 0.8603, 0.9976, 0.4125], ["O", 0.0928, 0.9242, 0.898], ["O", 0.0619, 0.6909, 0.5657], ["Sr", 0.6193, 0.5308, 0.3843], ["O", 0.1976, 0.3989, 0.3321], ["O", 0.7951, 0.9783, 0.3138], ["Sr", 0.0526, 0.1619, 0.301], ["O", 0.7855, 0.7443, 0.4306], ["Ta", 0.9416, 0.7348, 0.4546], ["O", 0.7439, 0.6841, 0.3096], ["O", 0.7018, 0.8172, 0.216], ["O", 0.3144, 0.1504, 0.5834], ["O", 0.1582, 0.7417, 0.6892], ["O", 0.3954, 0.0245, 0.4366], ["Sr", 0.3802, 0.7111, 0.3925], ["O", 0.2356, 0.611, 0.6062], ["Sr", 0.9529, 0.6097, 0.7435], ["O", 0.0428, 0.3598, 0.693], ["Ta", 0.0667, 0.4461, 0.3573], ["Sr", 0.2868, 0.9357, 0.7539], ["O", 0.1474, 0.941, 0.2834], ["Sr", 0.584, 0.6852, 0.5009], ["Sr", 0.2973, 0.9659, 0.5265], ["Ta", 0.5012, 0.2254, 0.4493], ["O", 0.3889, 0.5378, 0.8368], ["Ta", 0.1988, 0.7524, 0.6219], ["O", 0.1389, 0.2793, 0.5103], ["H", 0.4299, 0.2223, 0.1928], ["H", 0.983, 0.5511, 0.2043], ["H", 0.7692, 0.812, 0.1946], ["H", 0.9585, 0.3934, 0.2696], ["H", 0.7889, 0.5438, 0.834], ["H", 0.1541, 0.4251, 0.9195], ["H", 0.412, 0.126, 0.8395], ["H", 0.1275, 0.8699, 0.9141]]}, "definitions": "The barrier for holes is the channel's valence edge less the insulator's, and that for electrons is the insulator's conduction edge less the channel's. By our own rule, the glass's valence edge passes over one filled level for every 20 anions, which in oxides usually puts it 0.2 to 0.7 eV under the highest, and with nitrogen can put it further. Its conduction edge passes over up to as many empty levels that are spread over fewer than ten atoms.", "run_times": ["r²SCAN and HSE06 on the channel in our DFT code, 2 runs (3 to 12 atoms): 8 to 30 s each on 16 vCPUs (AMD EPYC, Intel Xeon).", "melt, quench and vibrations of the glass with PET-MAD, 6 runs (104 atoms): 2,223 to 2,954 s each on 4 vCPUs (AMD EPYC).", "r²SCAN relaxation of the glass in our DFT code, 6 runs (104 atoms): 167 to 684 s each on 16 vCPUs (AMD EPYC).", "levels of the glass in our DFT code, once with HSE06 and twice with dielectric-dependent PBE0, 6 runs (104 atoms): 292 to 450 s each on 16 vCPUs (AMD EPYC).", "melt and quench of the film with PET-MAD, 16 runs (116 atoms): 788 to 2,060 s each on 4 vCPUs (AMD EPYC, Intel Xeon).", "relaxation of the sheet on the film with PET-MAD and D3, 16 runs (152 atoms): 304 to 1,054 s each on 4 vCPUs (AMD EPYC, Intel Xeon).", "r²SCAN+rVV10 relaxation of the stack in our DFT code, 16 runs (152 atoms): 74 to 151 s each on 16 vCPUs (AMD EPYC, Intel Xeon)."]}